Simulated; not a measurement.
{"formula": "BaAlSiH", "space_group": "P3m1", "property": "Seebeck coefficient against doping and temperature", "of": {"carriers": "electrons"}, "method": {"name": "Boltzmann equation at a constant relaxation time, on HSE06's bands with spin–orbit coupling, as our own script fitted them to its levels and r²SCAN's", "program": "The DFT code and BoltzTraP2 26.3.1", "known_error": "In our tests on 16 doped crystals with gaps under 1 eV in r²SCAN, it missed 66 measured coefficients by 20 μV/K in the median, and nine in ten by under 70."}, "notes": ["BoltzTraP2 interpolated the bands from 403 k-points that symmetry leaves distinct, and misses further points near the edges by about 2 meV.", "Each mass is that of one parabolic band with as many electrons and the same conductivity or Seebeck coefficient. Those are of the electrons alone, and count the undoped crystal's own among them.", "The values without an axis are for grains of all orientations side by side.", "While one sign of carrier conducts, the coefficient depends on how the relaxation time changes with energy, and not on its length. The second set of values has scattering in proportion to the density of states, which in doped crystals missed measurements by more, nearly always falling short, and sometimes had the wrong sign.", "The highest power factor is sought among the dopings of 10¹⁷ to 10²¹ per cm³ that give the coefficient the carriers' own sign, and leave the Fermi level within 0.5 eV of the gap.", "Doping only moves the Fermi level in the static crystal's bands, which is crude at 10²¹ per cm³. Phonon drag and polarons are left out, and whether the crystal can be so doped or so heated isn't calculated."], "caution": "Some of these results are doubtful; see the notes after them.", "values": {"net_doping_per_cm3": [1e+18, 1e+19, 1e+20, 1e+21], "seebeck_coefficient_microvolt_per_K": {"300 K": [-546, -348, -157, -34], "600 K": [-620, -422, -227, -68], "900 K": [-654, -467, -271, -99]}, "seebeck_coefficient_with_scattering_by_density_of_states_microvolt_per_K": {"300 K": [-512, -317, -136, -19], "600 K": [-591, -393, -199, -41], "900 K": [-622, -434, -238, -63]}, "seebeck_coefficient_by_axis_microvolt_per_K": {"a": {"300 K": [-544, -346, -155, -32], "600 K": [-616, -418, -223, -63], "900 K": [-649, -462, -266, -92]}, "c": {"300 K": [-560, -363, -174, -45], "600 K": [-644, -446, -251, -89], "900 K": [-682, -498, -302, -128]}}, "conductivity_over_relaxation_time_1e18_per_ohm_m_s": {"300 K": [0.072, 0.72, 7.2, 65], "600 K": [0.07, 0.7, 7.0, 64], "900 K": [0.07, 0.68, 6.8, 62]}, "conductivity_over_relaxation_time_by_axis_1e18_per_ohm_m_s": {"a": {"300 K": [0.096, 0.96, 9.5, 81], "600 K": [0.092, 0.92, 9.1, 79], "900 K": [0.089, 0.88, 8.7, 76]}, "c": {"300 K": [0.023, 0.23, 2.5, 33], "600 K": [0.026, 0.27, 2.7, 34], "900 K": [0.03, 0.29, 3.0, 35]}}, "undoped_seebeck_coefficient_microvolt_per_K": {"600 K": -383, "900 K": -288}, "undoped_seebeck_coefficient_with_scattering_by_density_of_states_microvolt_per_K": {"600 K": -272, "900 K": -337}, "undoped_seebeck_coefficient_by_axis_microvolt_per_K": {"a": {"600 K": -407, "900 K": -299}, "c": {"600 K": -236, "900 K": -226}}, "undoped_conductivity_over_relaxation_time_1e18_per_ohm_m_s": {"600 K": 0.00013, "900 K": 0.011}, "undoped_conductivity_over_relaxation_time_by_axis_1e18_per_ohm_m_s": {"a": {"600 K": 0.00017, "900 K": 0.015}, "c": {"600 K": 5.6e-05, "900 K": 0.0053}}, "undoped_carriers_of_each_sign_per_cm3": {"600 K": 1300000000000000.0, "900 K": 1.1e+17}, "fermi_level_above_the_conduction_band_bottom_eV": {"300 K": [-0.1, -0.04, 0.04, 0.26], "600 K": [-0.25, -0.13, 0.0, 0.26], "900 K": [-0.42, -0.24, -0.05, 0.24]}, "conductivity_mass_in_electron_masses": {"300 K": [0.39, 0.39, 0.39, 0.43], "600 K": [0.4, 0.4, 0.4, 0.44], "900 K": [0.41, 0.41, 0.42, 0.45]}, "seebeck_mass_in_electron_masses": {"300 K": [1.5, 1.5, 1.4, 1.1], "600 K": [1.3, 1.3, 1.3, 1.2], "900 K": [1.3, 1.3, 1.2, 1.2]}, "highest_power_factor_over_relaxation_time_1e10_W_per_m_K2_s": {"300 K": 18, "600 K": 41, "900 K": 67}, "doping_at_that_power_factor_per_cm3": {"300 K": 1e+20, "600 K": 2e+20, "900 K": 4e+20}, "seebeck_coefficient_at_that_power_factor_microvolt_per_K": {"300 K": -154, "600 K": -156, "900 K": -151}, "gap_of_these_bands_eV": 1.18}, "structure": {"cell": {"a": 4.318, "c": 5.257}, "sites": [["Ba", "1a", 0, 0, 0], ["Al", "1b", "1/3", "2/3", 0.4622], ["Si", "1c", "2/3", "1/3", 0.5419], ["H", "1b", "1/3", "2/3", 0.1338]], "relaxed_in": "r²SCAN", "starting_structure": "a calculated one from the Materials Project"}, "ground_state": {"method": "r²SCAN", "program": "dft", "energy_above_hull_meV_per_atom": 0, "magnetic_order": "none"}, "notes_on_the_results": {"notes": ["The bands are r²SCAN's, corrected by a fit to HSE06's own levels at 65 k-points. Near the edges the fit misses a point that is left out of it by about 2 meV, on average.", "The bands have a gap of 1.18 eV, against a gap of 0.95 eV in r²SCAN with spin–orbit coupling.", "Within 0.3 eV of their bottom, the conduction bands have minima at M (3 valleys). Valleys with a barrier of under 15 meV between them count as one.", "The undoped crystal's own electrons and holes change the coefficient by 10 μV/K or more up to 10¹⁸ per cm³ at 900 K, and the second set's often at heavier doping and lower temperature too. Those values hang on the gap, and on giving electrons and holes the same relaxation time.", "The undoped values hang on the gap, and the coefficient above all on the assumption that electrons and holes have the same relaxation time. At 600 K they hold only for a perfect crystal, since a real one's defects can outnumber so few carriers. At 600 K the coefficient can be tens of μV/K off, since the sums count no state over 18 kT from the Fermi level. At 300 K the gap is too wide for the sums to give them.", "The remaining notes are on the crystal's structure and ground state.", "At its size, the gap in r²SCAN is typically 20 to 40% too narrow, by our tests, and can be under half the real one."]}, "run_times": {"this_property": ["r²SCAN+SOC single point with band energies, 3 runs (4 atoms, 135 k-points): from 11 s (bands at 17 k-points) to 14 s (bands at 60 k-points) on 4 vCPUs (Intel Xeon), summing to 37 s.", "r²SCAN+SOC single point with band energies, 2 runs (4 atoms, 135 k-points): 19 s (bands at 207 k-points) and 26 s (bands at 182 k-points) on 16 vCPUs (Intel Xeon).", "Gaussian-process model of a hybrid's correction to the bands, 3 runs: 2 s each on 4 vCPUs (AMD EPYC), summing to 6 s.", "HSE06+SOC single point with band energies, 2 runs (4 atoms, 100 k-points, light settings): 48 s (bands at 20 k-points) and 82 s (bands at 28 k-points) on 16 vCPUs (Intel Xeon).", "BoltzTraP2, band interpolation and Boltzmann transport (4 atoms, 8 bands, 403 irreducible k-points): 47 s on 4 vCPUs (AMD EPYC).", "BoltzTraP2, band interpolation and search for valleys (4 atoms, 8 bands, 403 irreducible k-points): 43 s on 4 vCPUs (AMD EPYC).", "Together these used 56 vCPU-minutes."]}}